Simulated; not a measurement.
{"formula": "Mg3N2", "space_group": "Ia-3", "property": "point defect", "of": {"defect": "Pm on Mg's site"}, "method": {"name": "r²SCAN supercell at one k-point, searched from several starting structures in PBEsol, corrected for its size, and set against HSE06's band edges, with the 4f electrons of Pm held in the core, as many as Pm³⁺ has", "program": "VASP 6.6.1, with our DFT code for the band edges and the permittivity, and pydefect 0.10.1 for the correction", "known_error": "This sort of defect wasn't checked systematically, but donors' levels deeper than 0.1 eV were 0.4 eV from measured ones on average, and anion vacancies' 0.6 eV; any level at which the 4f shell of Pm gains or loses an electron is missing, and so is any charge that needs one; formation energies were 0.5 eV off for Schottky and Frenkel pairs, nearly all in halides, and a like calculation of neutral oxygen vacancies was 0.8 eV off."}, "notes": ["Charges from +1 to −1 were calculated, in a supercell of 80 atoms whose images lie 9.9 Å apart. There, at one mean-value k-point, away from Γ, VASP relaxed eight defect structures with PBEsol, and then, with r²SCAN, the best at each charge that the defect held. A relaxation stops, often at its first step in the second functional, once it is predicted to gain under 4 meV more in the first or 8 meV in the second, and that gain is counted. One that runs out of steps may have up to 50 meV left. The size correction (after Kumagai and Oba) uses a static permittivity of 9.7.", "Aligned by the mean electrostatic potential, HSE06's valence-band top lies 0.60 eV below r²SCAN's, and its conduction-band bottom 0.06 eV below r²SCAN's, whose gap is 2.21 eV with the supercell's settings. Unless it is said below, a deep level stays put while those edges move, so its depth changes by that edge's shift.", "The 4f electrons of Pm are held in the core, so any band edge, level or trapping that they would bring is left out.", "A DX centre isn't ruled out, since the search has missed that deep state of charge −1 in other such donors. Only the nearest neighbours are listed, so longer bonds may be left out. HSE06 often makes so wide a gap too narrow, by a few tenths of an eV or, in the widest, by over 2 eV, so levels may lie further from one edge or both than is given, and one just inside the true gap may be missed. The edges' error also passes into the formation energies of charged states, and of those with a shallow or localised carrier.", "The remaining notes are on the crystal's structure and ground state.", "The gap in r²SCAN is typically 20 to 30% too narrow, by our tests."], "structure": {"cell": {"a": 9.932}, "sites": [["Mg", "48e", 0.0978, 0.139, 0.6323], ["N", "8a", 0, 0, 0], ["N", "24d", 0.2808, 0, 0.25]], "relaxed_in": "r²SCAN", "starting_structure": "a calculated one from the Materials Project"}, "values": {"host_band_gap_eV": 2.75, "stable_charges": [1, 0], "transition_levels": [{"charges": "+1/0", "above_valence_band_eV": 2.72, "below_conduction_band_eV": 0.03, "kind": "shallow donor"}], "formation_energy_with_fermi_level_at_valence_band_top_eV": {"+1": -0.58, "0": 2.14}, "formation_energy_with_fermi_level_in_mid_gap_eV": 0.8, "growth_for_these_energies": {"favours_the_defect": "most", "chemical_potentials_from_elements_at_0_K_eV": {"Pm": -1.04, "Mg": 0.0}, "in_equilibrium_with": ["elemental Mg", "solid PmN from the Materials Project"]}}, "ground_state": {"method": "r²SCAN", "program": "our DFT code", "energy_above_hull_meV_per_atom": 0, "magnetic_order": "none"}, "notes_on_the_results": {"notes": ["The level (+1/0) is shallow: no deeper state of its electron was found by a search that began in PBEsol, and a hydrogen-like model with a calculated band mass of 0.22 free-electron masses binds it by roughly 0.032 eV.", "At a charge of +1, it has 4 N at 2.27 to 2.32 Å, where Mg had 4 N at 2.08 to 2.17 Å.", "N₂ is taken as no richer than at 1000 K and 1 bar, and all else is at 0 K. With the Fermi level less than 0.58 eV above the valence-band top its energy is below zero, so it would form until it had pushed the Fermi level back."]}, "run_times": {"this_property": ["Our DFT code, r²SCAN single point (40 atoms, 3×3×3 k-mesh): 6 s on 4 vCPUs (Intel Xeon).", "Our DFT code, HSE06 single point with band energies (40 atoms, 3×3×3 k-mesh, bands at 1 k-point): 51 s on 16 vCPUs (AMD EPYC).", "Our DFT code, r²SCAN single point with band energies (40 atoms, 32 k-points, bands at 4 k-points): 11 s on 4 vCPUs (Intel Xeon).", "Our DFT code, r²SCAN DFPT Γ-point phonons, permittivity and Born charges with their ground state (40 atoms, 32 k-points, 32-point k-mesh for the density and further k-points of its own for the field's response): 98 s on 16 vCPUs (AMD EPYC).", "pydefect, finite-size charge corrections, 7 runs: 2 to 3 s each on 4 vCPUs, summing to 17 s.", "Its runs, timed or not, include those on the perfect crystal, and any on an element, but not those behind its hull of competing phases."]}}